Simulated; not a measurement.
{"formula": "AgGa4Al5", "space_group": "C2/m", "property": "electric field gradients and quadrupole couplings", "method": {"name": "r²SCAN", "program": "dft", "known_error": "In our tests on 74 crystals, 83 quadrupole couplings of various elements lay typically 10% from the measured ones, and within 25% four times in five, though small ones can be far off."}, "notes": ["The gradients are for atoms at rest. Vzz is the tensor's principal value of largest size. A coupling is the size of eQVzz/h, for the isotope's tabulated quadrupole moment Q (Stone, IAEA, INDC(NDS)-0833, 2021). A site's number counts its element's sites in the structure's order."], "caution": "Some of these results are doubtful; see the notes after them.", "structure": {"cell": {"a": 5.065, "b": 2.925, "c": 22.356, "beta": 94.15}, "sites": [["Ag", "2a", 0, 0, 0], ["Ga", "4i", 0.2005, 0, 0.601], ["Ga", "4i", 0.3984, 0, 0.1986], ["Al", "2d", 0, 0.5, 0.5], ["Al", "4i", 0.0985, 0, 0.2977], ["Al", "4i", 0.3013, 0, 0.9008]], "relaxed_in": "r²SCAN", "starting_structure": "a calculated one from the Alexandria database"}, "values": {"sites": {"Ag": {"Vzz_1e21_V_per_m2": -1.39, "asymmetry": 0.03}, "Ga1": {"Vzz_1e21_V_per_m2": -3.64, "asymmetry": 0.01, "isotope": "69Ga", "quadrupole_coupling_size_MHz": 15.1, "highest_NQR_line_MHz": 7.53}, "Ga2": {"Vzz_1e21_V_per_m2": -4.84, "asymmetry": 0.01, "isotope": "69Ga", "quadrupole_coupling_size_MHz": 20.0, "highest_NQR_line_MHz": 10.0}, "Al1": {"Vzz_1e21_V_per_m2": 0.31, "asymmetry": 0.03, "Vzz_axis": "at 39° to its shortest bond (to Ga)", "isotope": "27Al", "quadrupole_coupling_size_MHz": 1.1, "highest_NQR_line_MHz": 0.331}, "Al2": {"Vzz_1e21_V_per_m2": 0.16, "asymmetry": 0.09, "Vzz_axis": "at 42° to its shortest bond (to Ga)", "isotope": "27Al", "quadrupole_coupling_size_MHz": 0.557, "highest_NQR_line_MHz": 0.167}, "Al3": {"Vzz_1e21_V_per_m2": -0.33, "asymmetry": 0.01, "Vzz_axis": "along c", "isotope": "27Al", "quadrupole_coupling_size_MHz": 1.19, "highest_NQR_line_MHz": 0.356}}}, "ground_state": {"method": "r²SCAN", "program": "dft", "energy_above_hull_meV_per_atom": 75, "magnetic_order": "none"}, "notes_on_the_results": {"notes": ["At Al1, a coarser mesh of k-points changes the gradient by 8%.", "At Al2, a coarser mesh of k-points changes the gradient by 12%.", "By Löwdin's projections, Al1's p orbital along the axis of Vzz holds 0.60 electrons, and the two across it 0.64 each on average; Al2's p orbital along the axis of Vzz holds 0.62 electrons, and the two across it 0.64 each on average; Al3's p orbital along the axis of Vzz holds 0.79 electrons, and the two across it 0.69 each on average. These counts move charge from anions to cations, so they compare only between sites with like neighbours, and to about 0.03 electron. In our tests an imbalance of under 0.2 electron followed the gradient poorly.", "At Ag, Ga1 and Ga2, a coarser mesh of k-points may change the gradient by up to a quarter, or by 0.04 × 10²¹ V/m² where it is small.", "The remaining notes are on the crystal's structure and ground state.", "The crystal's structure is within 0.1 Å of space group R-3m."]}, "run_times": {"this_property": ["r²SCAN single point with electric field gradients, 2 runs (10 atoms): 14 s (1,176 k-points) and 25 s (2,352 k-points) on 16 vCPUs (AMD EPYC).", "r²SCAN single point (10 atoms, 648 k-points): 17 s on 16 vCPUs (AMD EPYC).", "Together these used 15 vCPU-minutes."]}}